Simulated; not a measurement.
{"formula": "TiIBr2", "space_group": "Amm2", "property": "orbital make-up of the electronic states", "method": {"name": "r²SCAN+U+rVV10 (U = 1.4 eV on Ti), with Löwdin's projections of the states", "program": "our DFT code", "known_error": "In our tests on eleven compounds of Cr to Ni, VASP's U, which acts on other orbitals than our DFT code's, gave the d states 1 to 9 points more of the valence edge, in one made the lowest empty state another band's, and moved the d states' centre up by up to 0.4 eV and the anion's p down by up to 0.6 in the five where those were compared, while another choice of orbitals often changes a share by 10 to 60% of itself."}, "notes": ["Our DFT code projects the states on free atoms' orbitals, made orthogonal by Löwdin's method, and our own script averages over energy, so counts and shares are approximate.", "A shell's centre is the mean energy of the middle 80% of its filled states, over all its element's atoms, and its marks are the means around their 10% and 90% points. Its count includes its share of the bonds, so a formally empty shell has one too.", "Energies are from the valence-band top, and states are counted down to −17 eV. A shell may have gaps between its marks, so its centre is a mean and needn't be a level. Weight in a distant band can pull a mark far out, and the centre too.", "The U lowers the filled states of the shell that it acts on and raises the empty ones, so these figures depend on its size.", "The shares of the highest filled and the lowest empty state are means over any states that are degenerate with them. Those within 0.3 eV can differ, since a flatter band nearby can outweigh that state.", "The rest of the states lies in shells that aren't named, such as most elements' outer s, or in no orbital, as between the atoms. Most metals' empty p shells aren't projected on, so their neighbours' counts and shares take in part of that weight.", "These states are calculated without spin–orbit coupling, which would split Br 4p and I 5p.", "The remaining notes are on the crystal's structure and ground state.", "In our tests on five chlorides and bromides, the gap in r²SCAN with a U was up to 1.5 eV too narrow.", "r²SCAN+U+rVV10 can choose the wrong magnetic order, or give one to a crystal that really has none.", "A U can give moments to a compound with one d electron that really has none, as it does the metal SrVO₃, and VO₂, whose ions really pair."], "caution": "The crystal's structure or ground state is in some doubt; see the notes after the results.", "structure": {"cell": {"a": 6.319, "b": 12.091, "c": 6.739}, "sites": [["Ti", "4c", 0.2545, 0, 0], ["I", "4d", 0, 0.1627, 0.1741], ["Br", "2a", 0, 0, 0.6981], ["Br", "2b", 0.5, 0, 0.3067], ["Br", "4e", 0.5, 0.1478, 0.8402]], "relaxed_in": "r²SCAN+U+rVV10 (U = 1.4 eV on Ti)", "starting_structure": "a calculated one from the Open Quantum Materials Database"}, "values": {"filled_shells": {"Ti 3d": {"electrons_per_atom": 2.5, "centre_eV": -2.17, "lower_mark_eV": -5.5, "upper_mark_eV": -0.2}, "I 5p": {"electrons_per_atom": 5.3, "centre_eV": -1.95, "lower_mark_eV": -3.7, "upper_mark_eV": -0.6}, "Br 4p": {"electrons_per_atom": 5.4, "centre_eV": -2.8, "lower_mark_eV": -4.1, "upper_mark_eV": -1.3}}, "shares_within_0.3_eV_of_the_valence_band_top_percent": {"Ti 3d": 64, "Br 4p": 19, "I 5p": 16, "the rest": 1}, "shares_within_0.3_eV_of_the_conduction_band_bottom_percent": {"Ti 3d": 85, "Br 4p": 8, "I 5p": 5, "the rest": 1}, "shares_of_the_highest_filled_state_percent": {"Ti 3d": 65, "Br 4p": 19, "I 5p": 15, "the rest": 1}, "shares_of_the_lowest_empty_state_percent": {"Ti 3d": 87, "Br 4p": 8, "I 5p": 4, "the rest": 2}}, "ground_state": {"method": "r²SCAN+U+rVV10", "program": "our DFT code", "energy_above_hull_meV_per_atom": 25, "magnetic_order": "antiferromagnetic"}, "notes_on_the_results": {"notes": ["The remaining notes are on the crystal's structure and ground state.", "The electrons with a U may settle in several states, and this is the lowest that a search found in this cell."]}, "run_times": {"this_property": ["Our DFT code, r²SCAN+U+rVV10 single point with density of states (16 atoms, 48 k-points, 405-point k-mesh for the density of states, spin-polarised): 2.1 min on 16 vCPUs (Intel Xeon)."]}}